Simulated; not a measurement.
{"formula": "GdCBr", "space_group": "C2/m", "property": "relaxed structure and formation energy", "method": {"name": "r²SCAN+rVV10", "program": "dft", "known_error": "On layered crystals in our tests, it missed measured formation enthalpies by 0.08 eV per atom and volumes by 1.9% on average. Its competing phases and elements may have used one too. Put on one zero, their energies agreed within 0.13 meV per atom in nine of ten, but about one magnetic run in fifty ended in another state."}, "notes": ["The hull is built from a list of measured and predicted phases of these elements, in the same method. Most of those were relaxed by a learned potential and then loosely by DFT, which in a few left the potential's cell as it was.", "The states at the Fermi level are averaged over about 0.1 eV.", "Without a U, r²SCAN+rVV10 can turn an insulating oxide or halide with moments into a metal."], "caution": "Some of these results are doubtful; see the notes after them.", "structure": {"cell": {"a": 7.034, "b": 3.83, "c": 9.974, "beta": 99.9}, "sites": [["Gd", "4i", 0.0906, 0, 0.35], ["C", "4i", 0.4124, 0, 0.4626], ["Br", "4i", 0.2978, 0, 0.8412]], "relaxed_in": "r²SCAN+rVV10", "before_relaxation": {"source": "a calculated one from the Materials Project", "space_group": "C2/m", "cell": {"a": 7.067, "b": 3.85, "c": 10.308, "beta": 100.02}, "sites": [["Gd", "4i", 0.0901, 0, 0.3548], ["C", "4i", 0.4123, 0, 0.4639], ["Br", "4i", 0.2997, 0, 0.8311]]}}, "values": {"formation_energy_eV_per_atom": -1.269, "energy_above_hull_meV_per_atom": 0, "cohesive_energy_eV_per_atom": 5.76, "band_gap_eV": 0.0, "states_at_fermi_level_per_eV_per_atom": 0.28, "unenhanced_sommerfeld_coefficient_mJ_per_K2_per_mol_of_atoms": 0.66, "density_g_per_cm3": 6.25, "volume_Å3_per_atom": 22.06, "magnetic_order": "antiferromagnetic", "kind_of_order_is_decided_in_this_method": true, "net_moment_μB_per_formula_unit": 0.0, "dimensions_of_bonding": 2, "is_polar": false, "nearest_neighbours_Å": {"C–C": 1.33, "Gd–C": 2.35, "Gd–Br": 2.9}, "neighbours": {"Gd": "5 C (1 at 2.35, 2 at 2.64 and 2 at 2.68 Å) and 3 Br (2 at 2.90 and 1 at 3.05 Å)", "C": "1 C at 1.33 Å and 5 Gd (1 at 2.35, 2 at 2.64 and 2 at 2.68 Å)", "Br": "3 Gd (2 at 2.90 and 1 at 3.05 Å)"}, "shortest_distances_of_other_pairs_Å": {"Gd–Gd": 3.45}, "lowest_mixture_of_other_formulas": [{"formula": "Gd4C2Br5", "space_group": "C2/m", "share_of_atoms": 0.458, "formation_energy_eV_per_atom": -1.585, "structure_is_by_analogy": true}, {"formula": "Gd4C4Br3", "space_group": "P-1", "share_of_atoms": 0.458, "formation_energy_eV_per_atom": -1.134, "structure_is_by_analogy": true}, {"formula": "C", "share_of_atoms": 0.083}], "energy_above_that_mixture_meV_per_atom": -23}, "notes_on_the_results": {"notes": ["DFT reaches this structure both by itself and after a learned potential has taken the relaxation's first steps. No distortion of lower symmetry was looked for, except any that an order of spins or orbitals brings, so the crystal may be unstable against one.", "The strongest bonds, judged by their lengths, form layers, and the shortest contact between those is Br–Br at 3.86 Å.", "The formation energy is relative to ferromagnetic hcp Gd, graphite and solid Br₂.", "It has no gap, as the valence and conduction bands overlap, by at least 0.41 eV.", "r²SCAN+rVV10 can choose the wrong magnetic order in a metal."]}, "run_times": {"relaxation_and_ground_state": ["r²SCAN+rVV10 single point, 2 runs (6 atoms, 72 k-points, spin-polarised): 8 to 9 s each on 4 vCPUs (AMD EPYC).", "r²SCAN+rVV10 single point, 16 runs (spin-polarised, light settings): from 8 s (6 atoms, 363 k-points) to 15 s (12 atoms, 200 k-points) on 16 vCPUs, summing to 2.5 min.", "r²SCAN+rVV10 relaxation, 9 runs (spin-polarised): from 9 s (6 atoms, 120 k-points, 5 steps) to 41 s (6 atoms, 735 k-points, 7 steps) on 16 vCPUs, summing to 3.8 min.", "r²SCAN+rVV10 single point with band energies, 3 runs (12 atoms, 392 k-points, spin-polarised): from 20 s (bands at 40 k-points) to 37 s (bands at 254 k-points) on 16 vCPUs (AMD EPYC), summing to 82 s.", "Together these used 2.1 vCPU-hours."]}}